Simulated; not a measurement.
{"formula": "Rb2O", "space_group": "Fm-3m", "property": "Seebeck coefficient against doping and temperature", "of": {"carriers": "holes"}, "method": {"name": "Boltzmann equation at a constant relaxation time, on r²SCAN's bands with spin–orbit coupling and without rVV10", "program": "The DFT code and BoltzTraP2 26.3.1", "known_error": "In our only tests with gaps over 1 eV in r²SCAN, on three oxides and TiCoSb, whose gaps reach 2.2 eV, it fell short of all 14 measured coefficients, typically by a third."}, "notes": ["BoltzTraP2 interpolated the bands from 75 k-points that symmetry leaves distinct, and misses further points near the edges by about 1 meV.", "Each mass is that of one parabolic band with as many holes and the same conductivity or Seebeck coefficient.", "While one sign of carrier conducts, the coefficient depends on how the relaxation time changes with energy, and not on its length. The second set of values has scattering in proportion to the density of states, which in doped crystals missed measurements by more, nearly always falling short, and sometimes had the wrong sign.", "Doping only moves the Fermi level in the static crystal's bands, which is crude at 10²¹ per cm³. Phonon drag and polarons are left out, and whether the crystal can be so doped or so heated isn't calculated.", "The remaining notes are on the crystal's structure and ground state.", "The gap in r²SCAN+rVV10 is typically 20 to 30% too narrow, by our tests."], "caution": "Some of these results are doubtful; see the notes after them.", "structure": {"cell": {"a": 6.691}, "sites": [["Rb", "8c", 0.25, 0.25, 0.25], ["O", "4a", 0, 0, 0]], "relaxed_in": "r²SCAN+rVV10", "starting_structure": "a measured one from the Crystallography Open Database"}, "values": {"net_doping_per_cm3": [1e+18, 1e+19, 1e+20, 1e+21], "seebeck_coefficient_microvolt_per_K": {"300 K": [831, 632, 435, 243], "600 K": [902, 704, 506, 308], "900 K": [935, 737, 539, 340]}, "seebeck_coefficient_with_scattering_by_density_of_states_microvolt_per_K": {"300 K": [758, 560, 365, 190], "600 K": [865, 667, 469, 275], "900 K": [894, 718, 520, 323]}, "conductivity_over_relaxation_time_1e18_per_ohm_m_s": {"300 K": [0.0066, 0.066, 0.66, 6.5], "600 K": [0.0058, 0.058, 0.58, 5.7], "900 K": [0.0051, 0.051, 0.51, 5.0]}, "fermi_level_below_the_valence_band_top_eV": {"300 K": [-0.18, -0.12, -0.06, 0.01], "600 K": [-0.42, -0.3, -0.18, -0.06], "900 K": [-0.68, -0.5, -0.32, -0.14]}, "conductivity_mass_in_electron_masses": {"300 K": [4.3, 4.3, 4.3, 4.3], "600 K": [4.8, 4.8, 4.9, 4.9], "900 K": [5.5, 5.5, 5.5, 5.6]}, "seebeck_mass_in_electron_masses": {"300 K": [14, 14, 14, 14], "600 K": [12, 12, 12, 12], "900 K": [10, 10, 10, 10]}, "highest_power_factor_over_relaxation_time_1e10_W_per_m_K2_s": {"300 K": 38, "600 K": 54, "900 K": 58}, "doping_at_that_power_factor_per_cm3": {"300 K": 1e+21, "600 K": 1e+21, "900 K": 1e+21}, "seebeck_coefficient_at_that_power_factor_microvolt_per_K": {"300 K": 243, "600 K": 308, "900 K": 340}, "gap_of_these_bands_eV": 1.9}, "ground_state": {"method": "r²SCAN+rVV10", "program": "dft", "energy_above_hull_meV_per_atom": 0, "magnetic_order": "none"}, "notes_on_the_results": {"notes": ["The bands have a gap of 1.90 eV, against a gap of 1.91 eV without spin–orbit coupling. Without spin–orbit coupling the ground state has a narrower gap, of 1.79 eV, but these bands' own was kept.", "Within 0.3 eV of their top, the valence bands have maxima at X (3 valleys) and at X (3 valleys, 0.02 eV lower). Valleys with a barrier of under 15 meV between them count as one.", "At 900 K and light doping, the undoped crystal's own electrons and holes shrink the second set's values, which then hang on the gap.", "The highest power factor is sought among the dopings of 10¹⁷ to 10²¹ per cm³ that give the coefficient the carriers' own sign, and leave the Fermi level within 0.5 eV of the gap. At 300, 600 and 900 K it is still rising at one of those limits."]}, "run_times": {"this_property": ["r²SCAN single point, 2 runs (3 atoms): 4 s (5×5×5 k-mesh) and 5 s (8×8×8 k-mesh) on 4 vCPUs (AMD EPYC).", "r²SCAN single point with band energies, 2 runs (3 atoms, 5×5×5 k-mesh): 4 s (bands at 47 k-points) and 4 s (bands at 11 k-points) on 4 vCPUs (AMD EPYC).", "r²SCAN+SOC single point with band energies, 3 runs (3 atoms, 5×5×5 k-mesh): from 6 s (bands at 29 k-points) to 8 s (bands at 72 k-points) on 4 vCPUs (AMD EPYC), summing to 20 s.", "BoltzTraP2, band interpolation and Boltzmann transport (3 atoms, 4 bands, 75 irreducible k-points): 5 s on 4 vCPUs (AMD EPYC).", "BoltzTraP2, band interpolation and search for valleys (3 atoms, 4 bands, 75 irreducible k-points): 3 s on 4 vCPUs (AMD EPYC).", "Together these used 3.0 vCPU-minutes."]}}